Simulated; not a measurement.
{"formula": "C4H6FeO6", "space_group": "P2_12_12_1", "property": "magnetic ground state among collinear orders", "method": {"name": "r²SCAN+U+rVV10 (U = 2.5 eV on Fe)", "program": "dft", "known_error": "On oxides and halides with a U in our tests, it told rightly whether a magnet has a net moment or is an antiferromagnet in 158 of 184, missed measured ordered moments by 0.3 μB on average, and gave an order to 10 of 11 that really have none. Its competing phases and elements may have used any of our builds. Put on one zero, their energies agreed within 0.13 meV per atom in nine of ten, but about one magnetic run in fifty ended in another state."}, "notes": ["The moments are spins alone, and a site's is that within a sphere whose radius is about 0.4 of its atom's shortest bond.", "In our tests on oxides, the gap in r²SCAN with a U missed measured ones by 0.5 eV on average, and was about as often too wide as too narrow."], "caution": "Some of these results are doubtful; see the notes after them.", "values": {"magnetic_order": "antiferromagnetic", "kind_of_order_is_decided_in_this_method": false, "net_moment_μB_per_formula_unit": 0.0, "site_moments_μB": {"Fe": [3.45, -3.45]}, "list_of_orders": [{"order": "the ground state's order (spins opposed in all of the Fe–Fe pairs at 5.16 Å, none at 5.32 Å and all at 5.41 Å)", "energy_meV_per_magnetic_atom": -0.2}, {"order": "spins opposed in half of the Fe–Fe pairs at 5.16 Å, none at 5.32 Å and half at 5.41 Å", "energy_meV_per_magnetic_atom": -0.1}, {"order": "parallel spins", "energy_meV_per_magnetic_atom": 0}, {"order": "spins opposed in half of the Fe–Fe pairs at 5.16 Å, half at 5.32 Å and all at 5.41 Å", "energy_meV_per_magnetic_atom": 0.3}]}, "structure": {"cell": {"a": 7.857, "b": 8.96, "c": 8.769}, "sites": [["Fe", "4a", 0.0988, 0.0741, 0.3878], ["H", "4a", -0.0044, 0.3394, 0.5328], ["H", "4a", 0.0304, 0.36, 0.3578], ["H", "4a", 0.0965, 0.213, 0.769], ["H", "4a", 0.1309, 0.2425, 0.9653], ["H", "4a", 0.1486, 0.4967, 0.7351], ["H", "4a", 0.2325, 0.5855, 0.9572], ["C", "4a", 0.0895, 0.4446, 0.8351], ["C", "4a", 0.1017, 0.9446, 0.693], ["C", "4a", 0.1525, 0.7228, 0.3189], ["C", "4a", 0.1585, 0.2865, 0.8515], ["O", "4a", 0.077, 0.3147, 0.451], ["O", "4a", 0.0783, 0.8466, 0.3265], ["O", "4a", 0.0783, 0.604, 0.279], ["O", "4a", 0.1241, 0.5313, 0.9666], ["O", "4a", 0.1507, 0.885, 0.8172], ["O", "4a", 0.1996, 0.0044, 0.5988]], "relaxed_in": "r²SCAN+U+rVV10 (U = 2.5 eV on Fe)", "starting_structure": "a measured one from the Crystallography Open Database"}, "ground_state": {"method": "r²SCAN+U+rVV10", "program": "dft", "energy_above_hull_meV_per_atom": 116}, "notes_on_the_results": {"notes": ["By their coarse meshes of k-points, the list's energies can be several meV off.", "The lowest orders that were compared lie within 1 meV per magnetic atom of each other, so in this method the crystal would order only below about 10 K, if at all, unless other pairs of spins couple more strongly.", "The magnetic order is undecided, since the lowest states are too close to rank with confidence. One of them has a net moment of 4.0 μB per formula unit, and the values are for another. Spins are opposed in all of the Fe–Fe pairs at 5.16 Å and in none at 5.32 Å. The spins form alternating (010) layers, 1.3 to 3.2 Å apart.", "This is the lowest state found from 12 collinear starts. The list's distances and energies, per Fe, are from rougher runs with fewer k-points, on the structure relaxed from parallel spins. With the full k-points, and relaxed only where that promised a gain, this state lies 0.2 meV per Fe below parallel spins. Relaxing this order promised next to no gain, so its structure is the one to which the parallel start relaxed. The gap depends on the order: in r²SCAN+U+rVV10 and on the same k-points, another state, with a net moment of 4.0 μB per formula unit, has a gap that is 0.10 eV narrower. The list leaves out further states, from +0.3 up.", "The electrons with a U may settle in several states, and this is the lowest that a search found in this cell."]}}